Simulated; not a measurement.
{"formula": "Cu2MoO4(SeO3)", "space_group": "P2_1/c", "property": "electric field gradients and quadrupole couplings", "method": {"name": "r²SCAN+U+rVV10 (U = 3 eV on Cu and 2.7 eV on Mo)", "program": "dft", "known_error": "In our tests on 74 crystals, none a known magnet or with a U, 83 quadrupole couplings lay typically 10% from the measured ones, but small ones can be far off, and in four salts with nearly degenerate d orbitals Fe's Mössbauer splittings were mostly 1.6 to 3 times too large."}, "notes": ["The gradients are for atoms at rest. Vzz is the tensor's principal value of largest size. A coupling is the size of eQVzz/h, for the isotope's tabulated quadrupole moment Q (Stone, IAEA, INDC(NDS)-0833, 2021). A site's number counts its element's sites in the structure's order.", "The gradients are those of the magnetic state, whose order, uneven filling of the orbitals or slight distortion can give a site a gradient or an asymmetry that the structure's symmetry forbids. Where it makes a site's atoms differ, the largest is given. An NQR line leaves out the hyperfine field of that order, which would split it.", "The remaining notes are on the crystal's structure and ground state.", "In our tests on ten oxides and oxychlorides of divalent Cu, the gap in r²SCAN with a U missed measured ones by 0.4 eV on average, and was from 1.0 too narrow to 0.4 too wide.", "r²SCAN+U+rVV10 can choose the wrong magnetic order, or give one to a crystal that really has none."], "caution": "The crystal's structure or ground state is in some doubt; see the notes after the results.", "structure": {"cell": {"a": 8.065, "b": 8.985, "c": 8.376, "beta": 104.94}, "sites": [["Cu", "4e", 0.1844, 0.0076, 0.4725], ["Cu", "4e", 0.1869, 0.0069, 0.119], ["Mo", "4e", 0.3814, 0.7084, 0.3438], ["Se", "4e", 0.1827, 0.1729, 0.795], ["O", "4e", 0.0635, 0.1144, 0.6067], ["O", "4e", 0.0637, 0.1086, 0.9215], ["O", "4e", 0.113, 0.143, 0.279], ["O", "4e", 0.284, 0.6057, 0.8211], ["O", "4e", 0.3211, 0.6025, 0.1616], ["O", "4e", 0.3301, 0.6082, 0.5051], ["O", "4e", 0.3974, 0.2304, 0.1063]], "relaxed_in": "r²SCAN+U+rVV10 (U = 3 eV on Cu and 2.7 eV on Mo)", "starting_structure": "a measured one from the Crystallography Open Database"}, "values": {"sites": {"Cu1": {"Vzz_1e21_V_per_m2": -17.4, "asymmetry": 0.49, "Vzz_axis": "at 85° to its shortest bond (to O)", "isotope": "63Cu", "quadrupole_coupling_size_MHz": 92.8, "highest_NQR_line_MHz": 48.3}, "Cu2": {"Vzz_1e21_V_per_m2": -18.4, "asymmetry": 0.59, "Vzz_axis": "at 84° to its shortest bond (to O)", "isotope": "63Cu", "quadrupole_coupling_size_MHz": 97.9, "highest_NQR_line_MHz": 51.7}, "Mo": {"Vzz_1e21_V_per_m2": -3.51, "asymmetry": 0.75, "isotope": "95Mo", "quadrupole_coupling_size_MHz": 1.87, "highest_NQR_line_MHz": 0.514}, "Se": {"Vzz_1e21_V_per_m2": -34.4, "asymmetry": 0.02}, "O1": {"Vzz_1e21_V_per_m2": 13.5, "asymmetry": 0.59, "isotope": "17O", "quadrupole_coupling_size_MHz": 8.37, "highest_NQR_line_MHz": 2.37}, "O2": {"Vzz_1e21_V_per_m2": 13.5, "asymmetry": 0.58, "isotope": "17O", "quadrupole_coupling_size_MHz": 8.35, "highest_NQR_line_MHz": 2.37}, "O3": {"Vzz_1e21_V_per_m2": 12.7, "asymmetry": 0.46, "isotope": "17O", "quadrupole_coupling_size_MHz": 7.87, "highest_NQR_line_MHz": 2.27}, "O4": {"Vzz_1e21_V_per_m2": -5.3, "asymmetry": 0.48, "isotope": "17O", "quadrupole_coupling_size_MHz": 3.28, "highest_NQR_line_MHz": 0.944}, "O5": {"Vzz_1e21_V_per_m2": 4.77, "asymmetry": 0.33, "isotope": "17O", "quadrupole_coupling_size_MHz": 2.95, "highest_NQR_line_MHz": 0.869}, "O6": {"Vzz_1e21_V_per_m2": 4.57, "asymmetry": 0.29, "isotope": "17O", "quadrupole_coupling_size_MHz": 2.83, "highest_NQR_line_MHz": 0.835}, "O7": {"Vzz_1e21_V_per_m2": 1.67, "asymmetry": 0.59, "isotope": "17O", "quadrupole_coupling_size_MHz": 1.03, "highest_NQR_line_MHz": 0.292}}}, "ground_state": {"method": "r²SCAN+U+rVV10", "program": "dft", "energy_above_hull_meV_per_atom": 19, "magnetic_order": "antiferromagnetic"}, "notes_on_the_results": {"notes": ["By Löwdin's projections, Cu1's d orbitals hold 9.23 electrons, and dxy + dx²−y² − (dxz + dyz)/2 − dz² is −0.67, with z along the axis of Vzz; Cu2's d orbitals hold 9.22 electrons, and dxy + dx²−y² − (dxz + dyz)/2 − dz² is −0.67, with z along the axis of Vzz. These counts move charge from anions to cations, so they compare only between sites with like neighbours, and to about 0.03 electron. A positive imbalance makes Vzz more positive, but uneven p orbitals, which aren't counted, often outweigh it.", "The remaining notes are on the crystal's structure and ground state.", "The electrons with a U may settle in several states, and this is the lowest that a search found in this cell."]}, "run_times": {"this_property": ["r²SCAN+U+rVV10 single point with electric field gradients (44 atoms, 72 k-points, spin-polarised): 3.9 min on 16 vCPUs (AMD EPYC).", "r²SCAN+U+rVV10 single point (44 atoms, 72 k-points, spin-polarised): 4.0 min on 16 vCPUs (AMD EPYC).", "Together these used 2.1 vCPU-hours."]}}